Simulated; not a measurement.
{"formula": "Zr3C2", "space_group": "Fddd", "property": "orbital make-up of the electronic states", "method": {"name": "r²SCAN, with Löwdin's projections of the states", "program": "our DFT code", "known_error": "In our tests on 61 crystals, our DFT code and VASP agreed within 0.05 eV on a centre and 1 point on a share nine times in ten, but another choice of orbitals often changes a share by 10 to 60% of itself, and typically moves a centre by 0.1 eV, or by 0.3 for an early metal's d and 0.7 for a metal's p."}, "notes": ["Our DFT code projects the states on free atoms' orbitals, made orthogonal by Löwdin's method, and our own script averages over energy, so counts and shares are approximate.", "A shell's centre is the mean energy of the middle 80% of its filled states, over all its element's atoms, and its marks are the means around their 10% and 90% points. Its count includes its share of the bonds, so a formally empty shell has one too.", "Energies are from the Fermi level, and states are counted down to −17 eV. A shell may have gaps between its marks, so its centre is a mean and needn't be a level. Weight in a distant band can pull a mark far out, and the centre too.", "Densities of states are of both spins, and are converged to about 5%, except beside narrow peaks and in dips. Those at the Fermi level are averaged over about 0.1 eV, so beside a steep edge they take in its tail.", "The rest of the states lies in shells that aren't named, such as most elements' outer s, or in no orbital, as between the atoms. Most metals' empty p shells aren't projected on, so their neighbours' counts and shares take in part of that weight."], "structure": {"origin_choice": 2, "cell": {"a": 6.649, "b": 9.473, "c": 19.99}, "sites": [["Zr", "16e", 0.3645, 0.125, 0.125], ["Zr", "32h", 0.1182, 0.3653, 0.2051], ["C", "16g", 0.125, 0.125, 0.0424], ["C", "16g", 0.125, 0.125, 0.3747]], "relaxed_in": "r²SCAN", "starting_structure": "a calculated one from the Open Quantum Materials Database"}, "values": {"filled_shells": {"Zr 4d": {"electrons_per_atom": 2.8, "centre_eV": null, "lower_mark_eV": null, "upper_mark_eV": -0.5}, "C 2p": {"electrons_per_atom": 3.3, "centre_eV": -2.97, "lower_mark_eV": -4.4, "upper_mark_eV": -1.9}}, "states_at_the_fermi_level_per_eV_per_atom": 0.29, "mean_states_per_eV_per_atom_in_ranges_from_the_fermi_level": {"−1.5 to 0 eV": 0.52, "−0.3 to 0 eV": 0.29, "0 to 0.3 eV": 0.38, "0 to 1.5 eV": 0.42}, "shares_at_the_fermi_level_percent": {"Zr 4d": 84, "C 2p": 9, "the rest": 7}, "states_at_the_fermi_level_per_eV_per_atom_of_its_element": {"Zr 4d": 0.4, "C 2p": 0.065}}, "ground_state": {"method": "r²SCAN", "program": "our DFT code", "energy_above_hull_meV_per_atom": 0, "magnetic_order": "none"}, "notes_on_the_results": {"notes": ["Part of Zr 4d lies far down, among the s bands, which pull its lower mark down to −7.4 eV, and can pull its centre too, which comes out at −2.43 eV, so neither is given as a value.", "Within 1.5 eV of the Fermi level the density of states, per eV and atom and averaged over about 0.1 eV, is highest (0.93) at −0.85 eV. It stays above half of that from −1.28 to −0.43 eV. Within 1.5 eV of the Fermi level it is lowest (0.12) at the lower end of that range."]}, "run_times": {"this_property": ["Our DFT code, r²SCAN single point with density of states (20 atoms, 7×7×7 k-mesh, 13×13×13 k-mesh for the density of states): 74 s on 16 vCPUs (AMD EPYC)."]}}